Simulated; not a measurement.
{"formula": "Zr2Ti4Zn3C3", "space_group": "C2/c", "property": "electric field gradients and quadrupole couplings", "method": {"name": "r²SCAN", "program": "dft", "known_error": "In our tests on 74 crystals, 83 quadrupole couplings of various elements lay typically 10% from the measured ones, and within 25% four times in five, though small ones can be far off."}, "notes": ["The gradients are for atoms at rest. Vzz is the tensor's principal value of largest size. A coupling is the size of eQVzz/h, for the isotope's tabulated quadrupole moment Q (Stone, IAEA, INDC(NDS)-0833, 2021). A site's number counts its element's sites in the structure's order."], "caution": "Some of these results are doubtful; see the notes after them.", "structure": {"cell": {"a": 9.338, "b": 5.392, "c": 13.959, "beta": 103.3}, "sites": [["Zr", "8f", 0.0448, 0.0818, 0.8936], ["Ti", "8f", 0.1105, 0.4116, 0.08], ["Ti", "8f", 0.2252, 0.4189, 0.42], ["Zn", "4e", 0, 0.4317, 0.25], ["Zn", "8f", 0.2412, 0.1568, 0.2498], ["C", "4c", 0.25, 0.25, 0], ["C", "8f", 0.0843, 0.2528, 0.4999]], "relaxed_in": "r²SCAN", "starting_structure": "a calculated one from the Open Quantum Materials Database"}, "values": {"sites": {"Zr": {"Vzz_1e21_V_per_m2": 6.37, "asymmetry": 0.04, "isotope": "91Zr", "quadrupole_coupling_size_MHz": 27.1, "highest_NQR_line_MHz": 8.13}, "Ti1": {"Vzz_1e21_V_per_m2": 1.23, "asymmetry": 0.42, "isotope": "49Ti", "quadrupole_coupling_size_MHz": 7.38, "highest_NQR_line_MHz": 1.55}, "Ti2": {"Vzz_1e21_V_per_m2": 1.25, "asymmetry": 0.31, "isotope": "49Ti", "quadrupole_coupling_size_MHz": 7.47, "highest_NQR_line_MHz": 1.58}, "Zn1": {"Vzz_1e21_V_per_m2": -4.55, "asymmetry": 0.54, "Vzz_axis": "at 88° to its shortest bond (to Zn)", "isotope": "67Zn", "quadrupole_coupling_size_MHz": 13.4, "highest_NQR_line_MHz": 3.83}, "Zn2": {"Vzz_1e21_V_per_m2": -4.64, "asymmetry": 0.51, "Vzz_axis": "at 88° to its shortest bond (to Zn)", "isotope": "67Zn", "quadrupole_coupling_size_MHz": 13.7, "highest_NQR_line_MHz": 3.92}, "C1": {"Vzz_1e21_V_per_m2": 0.84, "asymmetry": 0.17}, "C2": {"Vzz_1e21_V_per_m2": -0.55, "asymmetry": 0.87}}}, "ground_state": {"method": "r²SCAN", "program": "dft", "energy_above_hull_meV_per_atom": 2, "magnetic_order": "none"}, "notes_on_the_results": {"notes": ["At Zr, Ti1, Ti2, C1 and C2, a coarser mesh of k-points may change the gradient by up to a quarter, or by 0.04 × 10²¹ V/m² where it is small.", "Where the asymmetry is near 1, Vzz's sign and axis say little."]}, "run_times": {"this_property": ["r²SCAN single point with electric field gradients, 2 runs (24 atoms): 26 s (300 k-points) and 44 s (576 k-points) on 16 vCPUs (AMD EPYC)."]}}